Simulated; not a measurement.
{"formula": "Pt2AgAu", "space_group": "P4mm", "property": "Mössbauer parameters", "of": {"nucleus": "197Au"}, "method": {"name": "r²SCAN", "program": "dft", "known_error": "Those of linear gold(I) were 11 to 38% too small, and those of square-planar gold(III) up to 1.9 mm/s off, most of all where the measured one is near zero."}, "notes": ["Spin–orbit coupling is left out, which can move the gradients at and beside Pt and Au. In our tests it moved some heavy elements' by next to nothing, and Bi's in Bi₂Se₃ by over half."], "caution": "The crystal's structure or ground state is in some doubt; see the notes after the results.", "structure": {"cell": {"a": 2.8, "c": 8.288}, "sites": [["Pt", "1a", 0, 0, 0], ["Pt", "1b", 0.5, 0.5, 0.2365], ["Ag", "1a", 0, 0, 0.4872], ["Au", "1b", 0.5, 0.5, 0.7475]], "relaxed_in": "r²SCAN", "starting_structure": "a calculated one from the Alexandria database"}, "values": {"sites": {"Au": {"isomer_shift_mm_per_s": null, "quadrupole_splitting_mm_per_s": 0.28, "Vzz_1e21_V_per_m2": 2.68, "asymmetry": 0, "Vzz_axis": "along c"}}}, "ground_state": {"method": "r²SCAN", "program": "dft", "energy_above_hull_meV_per_atom": 41, "magnetic_order": "none"}, "notes_on_the_results": {"notes": ["The parameters are for atoms at rest. Velocities are for the γ ray of 77.3 keV. The splitting has the sign of eQVzz, for the ground level's tabulated quadrupole moment Q of +547 mb (Stone, IAEA, INDC(NDS)-0833, 2021).", "At Au the isomer shift comes out as −0.22 mm/s.", "By Löwdin's projections in the DFT code, Au's d orbitals hold 9.75 electrons, and dxy + dx²−y² − (dxz + dyz)/2 − dz² is 0.00, with z along the axis of Vzz. These counts move charge from anions to cations, so they compare only between sites with like neighbours, and to about 0.03 electron. A positive imbalance makes Vzz more positive, but uneven p orbitals, which aren't counted, often outweigh it.", "The isomer shift is against a source in Pt, from the density at the nucleus by a straight line that is fitted to the measured shifts of 12 sites. It misses those by nearly a fifth of their range, so the shift isn't given as a value.", "The remaining notes are on the crystal's structure and ground state.", "Another structure of this formula, one from our own calculations in space group P2/m, lies 41 meV per atom below the crystal.", "Spin–orbit coupling takes the ground state's density of states at the Fermi level from 0.78 to 0.61 per eV per atom. So large a change may come from a sharp peak, and is then unreliable."]}, "run_times": {"this_property": ["r²SCAN single point with electric field gradients (4 atoms, 15,138 k-points): 3.1 min on 4 vCPUs (Intel Xeon).", "r²SCAN single point with electric field gradients on a coarser k-mesh as a check (4 atoms, 6,174 k-points): 35 s on 4 vCPUs (Intel Xeon).", "r²SCAN single point (4 atoms, 3,240 k-points): 31 s on 4 vCPUs (Intel Xeon).", "Together these used 17 vCPU-minutes."]}}